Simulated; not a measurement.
{"formula": "Li3NbO4", "space_group": "I4/mmm", "property": "band gap", "method": {"name": "HSE06, without phonons or spin–orbit coupling, but for the values that name the coupling", "program": "dft", "known_error": "In our tests on 25 oxides of early transition metals to which it gave 2 to 4 eV, HSE06 missed the measured gap, mostly an edge of absorption, by 0.4 eV on average, and was usually too wide."}, "notes": ["HSE06's band edges were sought on its k-mesh, at points where the ground state's bands lie at or near their edges, and where its own levels pointed to a narrower gap. So a place that symmetry doesn't fix is usually taken from those bands, and is only rough.", "Coordinates of k are in the reciprocal axes of the conventional cell."], "structure": {"cell": {"a": 4.106, "c": 8.456}, "sites": [["Li", "2a", 0, 0, 0], ["Li", "4d", 0, 0.5, 0.25], ["Nb", "2b", 0, 0, 0.5], ["O", "4c", 0, 0.5, 0], ["O", "4e", 0, 0, 0.2741]], "relaxed_in": "r²SCAN", "starting_structure": "a calculated one from the Materials Project"}, "values": {"band_gap_eV": 2.61, "gap_type": "indirect", "valence_top_at": "near k = (0.5, 0.5, 0.25)", "conduction_bottom_at": "Γ", "least_direct_gap_eV": 2.69, "least_direct_gap_at": "Γ", "band_gap_with_spin_orbit_eV": 2.61}, "ground_state": {"method": "r²SCAN", "program": "dft", "energy_above_hull_meV_per_atom": 62, "band_gap_eV": 1.66, "magnetic_order": "none"}, "notes_on_the_results": {"notes": ["Spin–orbit coupling doesn't change the gap in r²SCAN on this structure, and so is taken not to change HSE06's.", "The remaining notes are on the crystal's structure and ground state.", "The crystal lies 62 meV per atom above another structure of this formula, a measured one (COD 2009724) in space group I-43m."]}, "run_times": {"this_property": ["HSE06 single point with band energies (8 atoms, 147 k-points, bands at 7 k-points): 13 s on 16 vCPUs (AMD EPYC).", "r²SCAN+SOC single point with band energies (8 atoms, 128 k-points, with a search for the band edges over many further k-points): 8 s on 16 vCPUs (AMD EPYC).", "Together these used 5.6 vCPU-minutes.", "Of these, the runs added for a study of the band edges with spin–orbit coupling (methods run: r²SCAN+SOC) used 2.1 vCPU-minutes.", "A calculation may also rest on runs that weren't added for it."]}}